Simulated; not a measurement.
{"formula": "ZrCo4Zn8", "space_group": "I4/mmm", "property": "Bader charges", "method": {"name": "r²SCAN, with Bader's analysis of the density", "program": "our DFT code", "known_error": "In our tests on over 100 crystals, our DFT code's and VASP's mean charges of an element differed by 0.01 e in the median, and by about 0.3 e at most, in perchlorates, where our DFT code's match a calculation with all the electrons."}, "notes": ["Sites are numbered by element in the order of the structure's list, and are given only where an element's atoms differ by 0.05 e or more.", "A Bader charge is not an oxidation state: in a salt it's usually smaller, and in an alloy it also counts how the atoms share the space.", "Our own script averages the atoms' charges, and gives any maximum of the density on a bond between two like atoms of a non-metal or metalloid to those atoms.", "Electrons between the atoms, as in an electride, count as an atom's unless the density has a maximum there.", "The remaining notes are on the crystal's structure and ground state.", "r²SCAN puts the magnetic metals Cr, Fe and Co too low in energy beside many of their compounds, so one that has been made can seem unstable, most of all where that element is among its competing phases.", "r²SCAN can give a metal moments that are too large, or that the real one lacks, and can choose the wrong order."], "values": {"mean_charges_e": {"Zr": 1.59, "Co": -0.3, "Zn": -0.05}, "charges_of_unlike_sites_e": {"Zn1": -0.01, "Zn2": -0.09}, "mean_basin_volumes_Å3": {"Zr": 15.1, "Co": 12.9, "Zn": 13.6}}, "structure": {"cell": {"a": 8.518, "c": 4.843}, "sites": [["Zr", "2a", 0, 0, 0], ["Co", "8f", 0.25, 0.25, 0.25], ["Zn", "8i", 0.3389, 0, 0], ["Zn", "8j", 0.2801, 0.5, 0]], "relaxed_in": "r²SCAN", "starting_structure": "a calculated one from the Alexandria database"}, "ground_state": {"method": "r²SCAN", "program": "our DFT code", "energy_above_hull_meV_per_atom": 31, "magnetic_order": "ferromagnetic"}, "run_times": {"this_property": ["Our DFT code, r²SCAN single point with Bader charges (13 atoms, 640 k-points, spin-polarised): 46 s on 16 vCPUs (Intel Xeon)."]}}